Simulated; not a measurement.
{"material": "amorphous SiO₂/largely crystalline HfO₂ with an oxide layer of 50% Tc and 50% Yb", "family": "dipole layers between amorphous silica and largely crystalline hafnia", "design": {"dopant": "Tc", "codopant": "Yb", "share": 50}, "added_cations_1e14_per_cm2": {"Tc": 3.63, "Yb": 3.63}, "method": "Learned potentials made this structure. NEP89 quenched the two films, and PET-MAD relaxed them, and then, with every mass set to 25 u, melted the middle of the stack at 5000 K, held it at 3200 K for 4.5 ps, cooled it to 1400 K in 9 ps and then to 100 K, and relaxed it. r²SCAN in VASP at 420 eV (PAW, Γ point, dipole correction) then relaxed it for up to 12 steps, towards 0.12 eV/Å. Atoms tagged 0 stayed where the potentials put them, and those tagged 2 moved as one body. A threshold shift is the vacuum step of a blank, which is the same stack with a layer of HfO₂, less this stack's. The learned potential is poor for open 4f shells, so it melted Lu in place of Yb, and only the DFT relaxation tells the two apart. There Yb is trivalent, with its 4f electrons held in the core, so their levels are left out of the gap. In trials with Tc alone, no chain of bonds joined the silica to the hafnia in 8 of 11 cells. The shift of such a cell is that of two separate faces with the oxide between them, and not of a bonded gate stack. Our DFT code has no PAW file of Eu, Gd or Yb with 4f in the core, so VASP calculated these cells. The undoped ones are our DFT code's.", "check_against_measurements": "This method missed its check: for six elements, differences between mean shifts were 0.32 V off, where 0.25 was allowed and predicting no change gives 0.44. That supports a large change's direction, and not its size. The other quantities are unchecked. No measured shift was compared for Tc. No measured shift was compared for Yb.", "limits": "There is no silicon channel, gate metal or fixed charge, and the layer was put at the interface by hand. The potentials have no explicit long-range electrostatics. PET-MAD's energies favour large dipoles more than r²SCAN's do, so it probably exaggerates differences between layers. The slab's free faces can set its gap. The melt's height is fixed by an assumed volume for each oxide, which the added thickness mostly repeats.", "note": "This is one small glass. Its step scatters from glass to glass by 0.6 to 1.2 V, depending on the layer, so only the mean of many is a prediction. A state's shares are of its weight inside VASP's PAW spheres, and another division would give other shares.", "zero_of_the_shifts": "The blank only adds HfO₂ to HfO₂, which should shift nothing, yet its vacuum step lies 0.26 ± 0.05 V from that of the stack with no layer, for an unknown cause. So the zero of these shifts is unsure by about that much, and those from the blank were mostly more negative than the measured ones.", "r2SCAN": {"vacuum_step_hafnia_less_silica_eV": 0.149, "slab_gap_eV": 0.714, "highest_filled_state_shares": {"O": 0.92, "Si": 0.0, "Hf": 0.08, "Tc": 0.0, "Yb": 0.0}, "lowest_empty_state_shares": {"O": 0.38, "Si": 0.0, "Hf": 0.0, "Tc": 0.59, "Yb": 0.03}, "threshold_shift_V": -1.125, "largest_force_left_eV_per_angstrom": 0.238, "dopants": {"Tc": {"effective_coordination_number": 4.13, "oxygen_bond_angstrom": 1.741, "share_of_its_oxygens_on_Si": 0.06, "share_of_its_oxygens_on_Hf": 0.24}, "Yb": {"effective_coordination_number": 5.01, "oxygen_bond_angstrom": 2.154, "share_of_its_oxygens_on_Si": 0.35, "share_of_its_oxygens_on_Hf": 0.3}}, "Si_O_Si_bridges": 44, "oxygens_on_one_Si": 7, "O_O_bonds": 0}, "structure_from_the_learned_potentials": {"cell_angstrom": [10.5, 10.5, 31.0], "elements": "O O O O O O Si O Si Si Si O O O O O Si Si Si O O O O O O Si Si Si O O O Si O O O O Si O O O O Si O O O O Si Si O O Si Si O O Si O O O O O Si Si Si Si O O O Si O O O Si O O Hf O O Hf O Hf O O O Hf O Hf O O O O Hf O Hf Hf Hf Hf O O O O O O Hf O O O Hf O Hf O O O O Hf O O Hf Hf O O O Hf O O Hf O Hf O O O Hf Hf O O O Hf Hf O O O O Hf O O O Tc O Tc Yb Yb O Tc Yb O O O O O O Tc O O O O O O O O Yb O O O", "tags": "1011100110110100010100100110001000010111100100001000111100111110010101012111221222212211122121112112112221111211222212122112211221112212211122211111111111111111111111111111", "positions_angstrom": [[7.732, 2.422, 10.219], [5.072, 6.774, 6.632], [5.962, 5.59, 9.7], [8.392, 4.226, 11.988], [1.074, 8.145, 12.143], [7.881, 7.636, 6.295], [1.552, 8.604, 6.638], [4.142, 7.268, 10.265], [4.331, 5.701, 9.815], [4.148, 9.952, 6.47], [7.895, 9.334, 11.122], [1.797, 5.766, 13.446], [2.979, 3.093, 6.54], [4.991, 0.887, 12.953], [3.766, 5.393, 8.362], [9.77, 1.144, 8.727], [4.413, 2.364, 6.771], [5.013, 7.723, 11.57], [8.202, 1.289, 9.131], [3.81, 4.753, 11.005], [1.189, 4.68, 8.121], [5.832, 3.13, 6.463], [8.894, 6.299, 19.956], [2.469, 7.542, 7.502], [9.342, 5.638, 5.574], [0.631, 6.874, 13.207], [3.91, 0.145, 12.067], [9.357, 4.074, 6.021], [6.7, 7.83, 8.487], [0.802, 9.751, 7.501], [0.843, 6.969, 9.889], [0.252, 5.694, 8.982], [4.373, 0.968, 5.923], [9.897, 6.681, 7.982], [2.63, 5.498, 6.039], [8.325, 6.265, 10.24], [3.447, 0.871, 8.924], [7.64, 9.698, 12.611], [0.817, 9.756, 10.023], [5.933, 3.698, 11.987], [9.919, 6.179, 12.404], [7.42, 2.819, 6.743], [1.883, 1.278, 8.741], [4.005, 4.476, 13.712], [0.444, 3.66, 5.933], [4.423, 2.023, 8.36], [1.805, 4.212, 6.665], [0.62, 0.262, 8.74], [6.601, 8.043, 10.915], [3.784, 10.035, 8.063], [9.432, 7.019, 6.442], [6.34, 7.835, 6.909], [4.408, 9.013, 12.208], [10.199, 4.692, 10.119], [6.952, 6.85, 9.735], [1.134, 5.253, 21.511], [8.34, 2.939, 5.335], [7.462, 1.465, 7.676], [5.271, 6.375, 12.449], [3.858, 0.556, 10.465], [4.794, 4.764, 12.333], [9.213, 5.327, 11.238], [2.845, 5.235, 14.581], [3.541, 6.37, 7.087], [8.438, 3.956, 7.419], [7.736, 10.373, 9.876], [2.795, 9.296, 5.765], [7.4, 2.968, 11.776], [5.598, 9.187, 6.345], [9.276, 8.534, 10.856], [0.24, 7.899, 5.898], [0.382, 8.332, 10.652], [7.708, 3.153, 23.647], [7.618, 8.418, 17.653], [10.043, 4.778, 20.431], [8.682, 5.812, 16.863], [7.707, 10.154, 23.648], [3.869, 1.4, 24.144], [1.03, 0.464, 20.284], [1.204, 6.649, 25.239], [7.751, 1.402, 25.604], [10.236, 6.651, 23.845], [10.235, 3.15, 23.847], [2.309, 3.334, 21.538], [2.498, 4.899, 25.615], [1.204, 3.149, 25.24], [8.843, 1.345, 21.953], [1.198, 8.407, 21.382], [2.79, 9.25, 15.555], [7.751, 4.901, 25.602], [6.458, 3.148, 25.234], [3.508, 6.745, 19.987], [9.121, 4.9, 24.132], [4.795, 5.025, 20.268], [4.934, 8.294, 20.228], [7.592, 9.964, 21.496], [0.058, 1.399, 25.66], [8.81, 4.824, 22.077], [3.565, 6.663, 15.181], [5.312, 1.398, 25.665], [7.499, 0.42, 16.037], [6.197, 9.89, 19.59], [1.204, 10.148, 25.24], [0.057, 4.9, 25.661], [2.458, 6.653, 23.658], [5.596, 3.155, 20.136], [2.297, 6.852, 21.591], [2.982, 3.921, 19.787], [9.843, 1.399, 20.166], [10.234, 10.149, 23.849], [7.694, 1.953, 12.933], [3.392, 1.53, 21.756], [4.982, 10.149, 23.852], [6.458, 6.648, 25.233], [2.498, 1.402, 25.616], [5.311, 8.398, 25.665], [7.609, 6.646, 21.435], [9.121, 1.4, 24.132], [0.149, 0.705, 14.701], [2.456, 3.154, 23.657], [7.709, 6.653, 23.647], [7.229, 3.14, 21.542], [3.738, 8.403, 22.013], [2.499, 8.402, 25.614], [3.87, 8.399, 24.142], [6.318, 8.351, 21.664], [2.291, 10.066, 21.448], [5.311, 4.899, 25.665], [7.75, 8.401, 25.602], [3.69, 10.001, 19.997], [4.982, 1.121, 19.97], [7.675, 0.025, 17.957], [0.057, 8.398, 25.662], [4.982, 3.149, 23.852], [6.314, 1.204, 21.532], [6.458, 10.148, 25.234], [9.122, 8.399, 24.132], [8.088, 7.768, 14.989], [8.697, 10.237, 19.836], [6.064, 6.606, 19.826], [4.982, 6.648, 23.85], [3.869, 4.899, 24.144], [2.456, 10.155, 23.658], [3.681, 4.927, 22.028], [0.473, 2.901, 21.002], [5.23, 2.873, 17.327], [3.859, 1.99, 18.271], [10.222, 1.158, 16.333], [8.839, 3.748, 17.747], [2.189, 3.633, 17.794], [0.26, 4.269, 18.529], [4.135, 8.214, 15.898], [6.759, 0.492, 13.994], [2.285, 4.441, 15.82], [4.916, 2.429, 15.743], [4.368, 8.287, 17.577], [9.148, 1.61, 18.159], [9.425, 2.67, 15.933], [9.824, 10.092, 16.966], [7.633, 7.128, 16.465], [2.431, 0.153, 12.654], [1.189, 1.661, 17.097], [6.776, 3.705, 17.292], [6.04, 6.54, 16.305], [6.323, 4.957, 21.709], [5.413, 8.971, 15.086], [0.421, 7.743, 14.505], [8.521, 3.289, 19.966], [1.3, 9.609, 13.949], [4.398, 4.398, 17.731], [6.19, 1.437, 18.243], [8.781, 8.367, 22.047]]}, "structure_after_r2SCAN": {"cell_angstrom": [10.5, 10.5, 31.0], "elements": "O O O O O O Si O Si Si Si O O O O O Si Si Si O O O O O O Si Si Si O O O Si O O O O Si O O O O Si O O O O Si Si O O Si Si O O Si O O O O O Si Si Si Si O O O Si O O O Si O O Hf O O Hf O Hf O O O Hf O Hf O O O O Hf O Hf Hf Hf Hf O O O O O O Hf O O O Hf O Hf O O O O Hf O O Hf Hf O O O Hf O O Hf O Hf O O O Hf Hf O O O Hf Hf O O O O Hf O O O Tc O Tc Yb Yb O Tc Yb O O O O O O Tc O O O O O O O O Yb O O O", "tags": "1011100110110100010100100110001000010111100100001000111100111110010101012111221222212211122121112112112221111211222212122112211221112212211122211111111111111111111111111111", "positions_angstrom": [[7.736, 2.474, 10.152], [5.072, 6.774, 6.632], [5.951, 5.594, 9.682], [8.394, 4.228, 11.988], [0.965, 8.236, 12.118], [7.881, 7.636, 6.295], [1.552, 8.604, 6.638], [4.133, 7.283, 10.241], [4.324, 5.71, 9.813], [4.148, 9.952, 6.47], [7.866, 9.32, 11.059], [1.852, 5.917, 13.248], [2.979, 3.093, 6.54], [4.964, 0.954, 12.902], [3.766, 5.393, 8.362], [9.77, 1.144, 8.727], [4.413, 2.364, 6.771], [5.002, 7.749, 11.546], [8.202, 1.289, 9.131], [3.808, 4.759, 10.995], [1.189, 4.68, 8.121], [5.832, 3.13, 6.463], [8.657, 6.722, 19.646], [2.469, 7.542, 7.502], [9.342, 5.638, 5.574], [0.604, 6.943, 13.16], [3.876, 0.163, 12.07], [9.357, 4.074, 6.021], [6.7, 7.83, 8.487], [0.802, 9.751, 7.501], [0.846, 6.98, 9.875], [0.252, 5.694, 8.982], [4.373, 0.968, 5.923], [9.897, 6.681, 7.982], [2.63, 5.498, 6.039], [8.31, 6.237, 10.229], [3.447, 0.871, 8.924], [7.663, 9.673, 12.552], [0.811, 9.773, 10.016], [5.938, 3.73, 11.966], [9.883, 6.224, 12.39], [7.42, 2.819, 6.743], [1.883, 1.278, 8.741], [3.999, 4.566, 13.693], [0.444, 3.66, 5.933], [4.423, 2.023, 8.36], [1.805, 4.212, 6.665], [0.62, 0.262, 8.74], [6.585, 8.05, 10.881], [3.784, 10.035, 8.063], [9.432, 7.019, 6.442], [6.34, 7.835, 6.909], [4.419, 9.05, 12.176], [10.214, 4.702, 10.13], [6.951, 6.842, 9.728], [0.909, 5.695, 21.122], [8.34, 2.939, 5.335], [7.462, 1.465, 7.676], [5.282, 6.4, 12.406], [3.818, 0.554, 10.465], [4.797, 4.792, 12.32], [9.212, 5.328, 11.242], [2.809, 5.384, 14.456], [3.541, 6.37, 7.087], [8.438, 3.956, 7.419], [7.687, 10.395, 9.851], [2.795, 9.296, 5.765], [7.392, 2.992, 11.713], [5.598, 9.187, 6.345], [9.228, 8.524, 10.706], [0.24, 7.899, 5.898], [0.344, 8.348, 10.605], [7.434, 3.586, 23.317], [7.456, 8.754, 17.446], [9.796, 5.199, 20.116], [8.576, 6.178, 16.63], [7.433, 10.587, 23.317], [3.595, 1.833, 23.814], [0.87, 0.981, 19.984], [0.93, 7.082, 24.909], [7.477, 1.835, 25.274], [9.962, 7.084, 23.515], [9.961, 3.583, 23.517], [2.058, 3.746, 21.242], [2.224, 5.332, 25.285], [0.93, 3.582, 24.91], [8.601, 1.785, 21.652], [0.998, 8.863, 20.976], [2.649, 9.344, 15.479], [7.477, 5.334, 25.272], [6.184, 3.581, 24.904], [3.294, 7.14, 19.704], [8.847, 5.333, 23.801], [4.554, 5.42, 19.976], [4.71, 8.685, 19.958], [7.35, 10.36, 21.226], [-0.216, 1.832, 25.33], [8.558, 5.24, 21.739], [3.51, 6.839, 15.042], [5.038, 1.831, 25.335], [7.688, 0.732, 15.85], [6.022, 10.252, 19.314], [0.93, 10.581, 24.91], [-0.217, 5.333, 25.331], [2.184, 7.086, 23.328], [5.415, 3.569, 19.71], [2.051, 7.29, 21.273], [2.78, 4.262, 19.5], [9.646, 1.848, 19.918], [9.96, 10.582, 23.518], [7.697, 1.904, 12.785], [3.177, 1.957, 21.455], [4.708, 10.582, 23.522], [6.184, 7.081, 24.903], [2.224, 1.835, 25.286], [5.037, 8.831, 25.335], [7.364, 7.051, 21.12], [8.847, 1.832, 23.802], [-0.251, 0.755, 14.423], [2.182, 3.587, 23.326], [7.435, 7.086, 23.316], [7.019, 3.556, 21.207], [3.489, 8.826, 21.701], [2.225, 8.834, 25.283], [3.596, 8.832, 23.812], [6.076, 8.754, 21.385], [2.099, 10.499, 21.118], [5.037, 5.332, 25.334], [7.476, 8.834, 25.271], [3.512, 10.413, 19.691], [4.806, 1.508, 19.648], [7.563, 0.346, 17.83], [-0.217, 8.831, 25.332], [4.708, 3.582, 23.522], [6.099, 1.643, 21.196], [6.184, 10.581, 24.904], [8.848, 8.832, 23.801], [7.958, 8.16, 14.816], [8.522, 10.65, 19.611], [5.833, 7.008, 19.541], [4.708, 7.081, 23.52], [3.595, 5.332, 23.813], [2.182, 10.588, 23.327], [3.426, 5.333, 21.708], [0.201, 3.35, 20.786], [5.095, 3.32, 17.169], [3.705, 2.328, 17.987], [9.888, 1.344, 16.044], [8.722, 4.041, 17.383], [1.966, 3.802, 17.572], [0.076, 4.559, 18.261], [4.043, 8.39, 15.785], [6.761, 0.497, 13.901], [2.102, 4.636, 15.635], [4.845, 2.859, 15.586], [4.26, 8.502, 17.454], [8.972, 1.951, 17.903], [9.172, 2.921, 15.605], [9.729, 10.339, 16.917], [7.509, 7.474, 16.273], [2.414, 0.142, 12.7], [0.895, 1.948, 16.683], [6.623, 4.152, 17.133], [5.91, 6.885, 16.097], [6.076, 5.336, 21.376], [5.279, 9.262, 15.012], [0.399, 7.776, 14.484], [8.32, 3.679, 19.634], [1.091, 9.717, 13.929], [4.17, 4.799, 17.47], [6.072, 1.766, 17.94], [8.53, 8.783, 21.726]]}, "run_times": ["melt and quench of 2 cells with the learned potential PET-MAD, 64 runs (172 atoms): 3,918 to 6,129 s each on 4 vCPUs (AMD EPYC).", "r²SCAN relaxation in VASP, 125 runs (172 atoms): 1,512 to 23,569 s each on 16 vCPUs (AMD EPYC, Intel Xeon).", "HSE06 single point in VASP, 4 runs (172 atoms): 1,584 to 2,868 s each on 16 vCPUs (AMD EPYC).", "r²SCAN relaxation in VASP, with no result as it passed its time limit, 2 runs: 24,004 s each on 16 vCPUs (AMD EPYC)."]}